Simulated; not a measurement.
{"formula": "Y3RhIn3Ge2", "space_group": "P-62m", "property": "Bader charges", "method": {"name": "r²SCAN, with Bader's analysis of the density", "program": "our DFT code", "known_error": "In our tests on over 100 crystals, our DFT code's and VASP's mean charges of an element differed by 0.01 e in the median, and by about 0.3 e at most, in perchlorates, where our DFT code's match a calculation with all the electrons."}, "notes": ["A Bader charge is not an oxidation state: in a salt it's usually smaller, and in an alloy it also counts how the atoms share the space.", "Our own script averages the atoms' charges, and gives any maximum of the density on a bond between two like atoms of a non-metal or metalloid to those atoms.", "Electrons between the atoms, as in an electride, count as an atom's unless the density has a maximum there."], "values": {"mean_charges_e": {"Y": 1.61, "Rh": -1.4, "In": -0.08, "Ge": -1.6}, "mean_basin_volumes_Å3": {"Y": 16.6, "Rh": 23.3, "In": 22.4, "Ge": 28.3}}, "structure": {"cell": {"a": 7.268, "c": 4.306}, "sites": [["Y", "3f", 0.4066, 0, 0], ["Rh", "1a", 0, 0, 0], ["In", "3g", 0.7576, 0, 0.5], ["Ge", "2d", "1/3", "2/3", 0.5]], "relaxed_in": "r²SCAN", "starting_structure": "a calculated one from the Open Quantum Materials Database"}, "ground_state": {"method": "r²SCAN", "program": "our DFT code", "energy_above_hull_meV_per_atom": 0, "magnetic_order": "none"}, "run_times": {"this_property": ["Our DFT code, r²SCAN single point with Bader charges (9 atoms, 588 k-points): 36 s on 4 vCPUs (AMD EPYC)."]}}